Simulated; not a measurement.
{"formula": "MgZn4Ga", "space_group": "F-43m", "property": "orbital make-up of the electronic states", "method": {"name": "r²SCAN, with Löwdin's projections of the states", "program": "our DFT code", "known_error": "In our tests on 61 crystals, our DFT code and VASP agreed within 0.05 eV on a centre and 1 point on a share nine times in ten, but another choice of orbitals often changes a share by 10 to 60% of itself, and typically moves a centre by 0.1 eV, or by 0.3 for an early metal's d and 0.7 for a metal's p."}, "notes": ["Our DFT code projects the states on free atoms' orbitals, made orthogonal by Löwdin's method, and our own script averages over energy, so counts and shares are approximate.", "A shell's centre is the mean energy of the middle 80% of its filled states, over all its element's atoms, and its marks are the means around their 10% and 90% points. Its count includes its share of the bonds, so a formally empty shell has one too.", "In our tests against measurement (in arXiv:1505.05245 and arXiv:2007.11150), r²SCAN put the d states of Zn and Cd 1.6 to 3.2 eV too high.", "Energies are from the Fermi level, and states are counted down to −17 eV. A shell may have gaps between its marks, so its centre is a mean and needn't be a level. Weight in a distant band can pull a mark far out, and the centre too.", "Densities of states are of both spins, and are converged to about 5%, except beside narrow peaks and in dips. Those at the Fermi level are averaged over about 0.1 eV, so beside a steep edge they take in its tail."], "caution": "Some of these results are doubtful; see the notes after them.", "values": {"filled_shells": {"Zn 3d": {"electrons_per_atom": 10.0, "centre_eV": -8.09, "lower_mark_eV": -8.7, "upper_mark_eV": -7.6}, "Ga 4s": {"electrons_per_atom": 1.8, "centre_eV": -6.01, "lower_mark_eV": -9.3, "upper_mark_eV": -1.3}, "Ga 4p": {"electrons_per_atom": 3.2, "centre_eV": -3.75, "lower_mark_eV": -7.9, "upper_mark_eV": -1.1}}, "states_at_the_fermi_level_per_eV_per_atom": 0.29, "mean_states_per_eV_per_atom_in_ranges_from_the_fermi_level": {"−1.5 to 0 eV": 0.29, "−0.3 to 0 eV": 0.28, "0 to 0.3 eV": 0.32, "0 to 1.5 eV": 0.32}, "shares_at_the_fermi_level_percent": {"Ga 4p": 17, "Ga 4s": 6, "Zn 3d": 2, "the rest": 74}, "states_at_the_fermi_level_per_eV_per_atom_of_its_element": {"Zn 3d": 0.008, "Ga 4s": 0.11, "Ga 4p": 0.3}}, "structure": {"cell": {"a": 7.282}, "sites": [["Mg", "4a", 0, 0, 0], ["Zn", "16e", 0.6254, 0.6254, 0.6254], ["Ga", "4c", 0.25, 0.25, 0.25]], "relaxed_in": "r²SCAN", "starting_structure": "a calculated one from the Alexandria database"}, "ground_state": {"method": "r²SCAN", "program": "our DFT code", "energy_above_hull_meV_per_atom": 87, "magnetic_order": "none"}, "notes_on_the_results": {"notes": ["Within 1.5 eV of the Fermi level the density of states, per eV and atom and averaged over about 0.1 eV, is highest (0.50) at −1.10 eV. It stays above half of that from −1.33 to −0.63 eV. Within 1.5 eV of the Fermi level it is lowest (0.12) at the lower end of that range.", "The rest of the states lies in shells that aren't named, such as most elements' outer s, or in no orbital, as between the atoms. At the Fermi level it is so large that the named shells are a poor description. Most metals' empty p shells aren't projected on, so their neighbours' counts and shares take in part of that weight."]}, "run_times": {"this_property": ["Our DFT code, r²SCAN single point with density of states (6 atoms, 9×9×9 k-mesh, 16×16×16 k-mesh for the density of states): 23 s on 4 vCPUs (AMD EPYC)."]}}